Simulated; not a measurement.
{"formula": "YAuIn2", "space_group": "Cmcm", "property": "Mössbauer parameters", "of": {"nucleus": "197Au"}, "method": {"name": "r²SCAN", "program": "dft", "known_error": "Those of linear gold(I) were 11 to 38% too small, and those of square-planar gold(III) up to 1.9 mm/s off, most of all where the measured one is near zero."}, "notes": ["Spin–orbit coupling is left out, which can move the gradients at and beside Au and In. In our tests it moved some heavy elements' by next to nothing, and Bi's in Bi₂Se₃ by over half.", "The line was fitted to shifts from −1.47 to +2.45 mm/s, so one outside that range may be further off."], "caution": "The crystal's structure or ground state is in some doubt; see the notes after the results.", "values": {"sites": {"Au": {"isomer_shift_mm_per_s": null, "quadrupole_splitting_mm_per_s": 1.02, "Vzz_1e21_V_per_m2": 9.03, "asymmetry": 0.61, "Vzz_axis": "along c"}}}, "structure": {"cell": {"a": 4.555, "b": 10.878, "c": 7.39}, "sites": [["Y", "4c", 0, 0.078, 0.25], ["Au", "4c", 0, 0.7915, 0.25], ["In", "8f", 0, 0.3705, 0.0479]], "relaxed_in": "r²SCAN", "starting_structure": "a guess, made by putting other elements into a known structure and scaling its cell"}, "ground_state": {"method": "r²SCAN", "program": "dft", "energy_above_hull_meV_per_atom": 47, "magnetic_order": "none"}, "notes_on_the_results": {"notes": ["The parameters are for atoms at rest. Velocities are for the γ ray of 77.3 keV. The splitting has the sign of eQVzz, for the ground level's tabulated quadrupole moment Q of +547 mb (Stone, IAEA, INDC(NDS)-0833, 2021).", "At Au the isomer shift comes out as +3.01 mm/s.", "By Löwdin's projections in the DFT code, Au's d orbitals hold 9.58 electrons, and dxy + dx²−y² − (dxz + dyz)/2 − dz² is 0.00, with z along the axis of Vzz. These counts move charge from anions to cations, so they compare only between sites with like neighbours, and to about 0.03 electron. A positive imbalance makes Vzz more positive, but uneven p orbitals, which aren't counted, often outweigh it.", "The isomer shift is against a source in Pt, from the density at the nucleus by a straight line that is fitted to the measured shifts of 12 sites. It misses those by nearly a fifth of their range, so the shift isn't given as a value.", "The remaining notes are on the crystal's structure and ground state.", "Another structure of this formula, one from Alexandria in space group I4/mmm, lies 12 meV per atom below the crystal."]}, "run_times": {"this_property": ["r²SCAN single point with electric field gradients (8 atoms, 2,240 k-points): 48 s on 4 vCPUs (Intel Xeon).", "r²SCAN single point with electric field gradients on a coarser k-mesh as a check (8 atoms, 960 k-points): 28 s on 4 vCPUs (Intel Xeon).", "r²SCAN single point (8 atoms, 540 k-points): 38 s on 4 vCPUs (Intel Xeon).", "Together these used 7.6 vCPU-minutes."]}}